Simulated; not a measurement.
{"series": "A molecule parts over two of the surface's atoms (the proton's relay: none; the surface: bare monoclinic ZrO₂(-111); the atoms to which its halves are drawn: Zr and O)", "what_changes": "the etchant", "about": "These values are gathered from the members' own records, and the series may have further members that aren't given here. A pair of members is compared in the methods that have both. The methods disagree on it if two put it in opposite orders, each by more than any stated margin, and it's otherwise too close to tell if one is within that margin. Signs are counted likewise. A percentage is null where the mean size is within the margin. Agreement between methods doesn't show that they're right.", "quantities": [{"quantity": "the largest rise on the whole way from the reactants to the products, any desorption included, in eV", "methods_and_checks": ["Plane-wave PAW DFT on slabs in the DFT code, with no zero-point terms. A learned potential proposed the structures, r²SCAN+rVV10 converged them, and any other method is a single point on those. This sort of step hasn't been checked against measurements. Where 17 saddles from the same search were set against experiments, mostly for small molecules on silicon and metals, r²SCAN+rVV10's energy from the gas was off by 0.38 eV on average (70% of their mean size), and too low in 16. RPBE has no dispersion term, so can put a state that dispersion binds, as it does a large adsorbed molecule, far too high. The methods' agreement is therefore also counted without it."], "members": [{"member": "HBr", "note": "No saddle was found.", "r²SCAN+rVV10": 0.0}, {"member": "HCl", "note": "No saddle was found.", "r²SCAN+rVV10": 0.0}, {"member": "HF", "note": "A path with no barrier was found. The rise from the adsorbed complex is unknown."}]}, {"quantity": "the reaction energy, in eV", "methods_and_checks": ["Plane-wave PAW DFT on slabs in the DFT code, with no zero-point terms. A learned potential proposed the structures, r²SCAN+rVV10 converged them, and any other method is a single point on those. This sort of step hasn't been checked against measurements. Where 17 saddles from the same search were set against experiments, mostly for small molecules on silicon and metals, r²SCAN+rVV10's energy from the gas was off by 0.38 eV on average (70% of their mean size), and too low in 16. RPBE has no dispersion term, so can put a state that dispersion binds, as it does a large adsorbed molecule, far too high. The methods' agreement is therefore also counted without it."], "members": [{"member": "HBr", "note": "Its path ends as Br (on 1 Zr) + H (on 1 O).", "r²SCAN+rVV10": -2.15, "HSE06-D3(BJ)": -2.28, "rev-vdW-DF2": -1.87, "RPBE": -1.24, "ωB97M-V": -2.22}, {"member": "HCl", "note": "Its path ends as Cl (on 1 Zr) + H (on 1 O).", "r²SCAN+rVV10": -2.06, "HSE06-D3(BJ)": -2.14, "rev-vdW-DF2": -1.81, "RPBE": -1.21, "ωB97M-V": -2.13}, {"member": "HF", "note": "Its path ends as F (on 1 Zr) + H (on 1 O).", "r²SCAN+rVV10": -2.1, "HSE06-D3(BJ)": -2.01, "rev-vdW-DF2": -1.87, "RPBE": -1.39, "ωB97M-V": -2.13}], "agreement": {"margin": 0.03, "all methods but RPBE": {"on_each_member's_sign": {"agree": 3, "disagree": 0}, "on_each_pair's_order": {"agree": 1, "disagree": 1, "too_close_to_tell": 1}}, "all methods": {"on_each_member's_sign": {"agree": 3, "disagree": 0}, "on_each_pair's_order": {"agree": 0, "disagree": 2, "too_close_to_tell": 1}}, "HSE06-D3(BJ) against r²SCAN+rVV10": {"on_each_member's_sign": {"agree": 3, "disagree": 0}, "on_each_pair's_order": {"agree": 2, "disagree": 1}, "mean_difference": -0.04, "mean_absolute_difference_as_percent_of_the_mean_size": 4.8, "mean_absolute_difference_in_changes_between_members_as_percent_of_their_mean_size": 244.4}, "rev-vdW-DF2 against r²SCAN+rVV10": {"on_each_member's_sign": {"agree": 3, "disagree": 0}, "on_each_pair's_order": {"agree": 2, "disagree": 0, "too_close_to_tell": 1}, "mean_difference": 0.253, "mean_absolute_difference_as_percent_of_the_mean_size": 12.0, "mean_absolute_difference_in_changes_between_members_as_percent_of_their_mean_size": 55.6}, "ωB97M-V against r²SCAN+rVV10": {"on_each_member's_sign": {"agree": 3, "disagree": 0}, "on_each_pair's_order": {"agree": 2, "disagree": 0, "too_close_to_tell": 1}, "mean_difference": -0.0567, "mean_absolute_difference_as_percent_of_the_mean_size": 2.7, "mean_absolute_difference_in_changes_between_members_as_percent_of_their_mean_size": 44.4}, "RPBE against r²SCAN+rVV10": {"on_each_member's_sign": {"agree": 3, "disagree": 0}, "on_each_pair's_order": {"agree": 1, "disagree": 1, "too_close_to_tell": 1}, "mean_difference": 0.823, "mean_absolute_difference_as_percent_of_the_mean_size": 39.1, "mean_absolute_difference_in_changes_between_members_as_percent_of_their_mean_size": 222.2}}}]}